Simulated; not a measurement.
{"series": "Ions by the loss of Me from PtMeₙ, in the gas", "what_changes": "the number of Me ligands, n", "about": "These values are gathered from the members' own records, and the series may have further members that aren't given here. A pair of members is compared in the methods that have both. The methods disagree on it if two put it in opposite orders, each by more than any stated margin, and it's otherwise too close to tell if one is within that margin. Signs are counted likewise. A percentage is null where the mean size is within the margin. Agreement between methods doesn't show that they're right.", "quantities": [{"quantity": "the threshold at 0 K of dissociative attachment, with the electron on what is lost, in eV", "methods_and_checks": ["A threshold is the least energy that an electron has to bring for the parts at rest, with no barrier or resonance calculated, and a negative one means that the step gives out energy. Single points in PySCF, in a triple-zeta basis with diffuse functions (quadruple zeta for CCSD(T)), on ωB97X-D3(BJ) structures, with a shared spin–orbit shift and, unless the value is vertical, zero-point energy. A member may never have been made. Each ion has the lowest form that any start reached. Other isomers weren't searched for, and may lie lower. Thresholds of attachment aren't checked against measurements."], "members": [{"member": "e⁻ + PtMe → Pt + CH3⁻", "note": "The singlet of Pt lies too close to its triplet to be sure of its spin.", "ωB97M-V": 2.89, "PBE0-D3(BJ)": 3.04, "r²SCAN-D4": 3.1, "B2GP-PLYP-D3(BJ)": 3.03, "CCSD(T)": 2.92}, {"member": "e⁻ + PtMe2 → PtMe + CH3⁻", "note": "The spin–orbit shift, which is only rough for a transition metal's ions, is 0.31 eV for this value.", "ωB97M-V": 2.48, "PBE0-D3(BJ)": 2.74, "r²SCAN-D4": 2.94, "B2GP-PLYP-D3(BJ)": 2.82, "CCSD(T)": 2.73}, {"member": "e⁻ + PtMe3 → PtMe2 + CH3⁻", "ωB97M-V": 1.25, "PBE0-D3(BJ)": 1.38, "r²SCAN-D4": 1.42, "B2GP-PLYP-D3(BJ)": 1.25, "CCSD(T)": 1.14}], "agreement": {"margin": 0.05, "all methods": {"on_each_member's_sign": {"agree": 3, "disagree": 0}, "on_each_pair's_order": {"agree": 3, "disagree": 0}}, "PBE0-D3(BJ) against ωB97M-V": {"on_each_member's_sign": {"agree": 3, "disagree": 0}, "on_each_pair's_order": {"agree": 3, "disagree": 0}, "mean_difference": 0.18, "mean_absolute_difference_as_percent_of_the_mean_size": 8.2, "mean_absolute_difference_in_changes_between_members_as_percent_of_their_mean_size": 7.9}, "r²SCAN-D4 against ωB97M-V": {"on_each_member's_sign": {"agree": 3, "disagree": 0}, "on_each_pair's_order": {"agree": 3, "disagree": 0}, "mean_difference": 0.28, "mean_absolute_difference_as_percent_of_the_mean_size": 12.7, "mean_absolute_difference_in_changes_between_members_as_percent_of_their_mean_size": 17.7}, "B2GP-PLYP-D3(BJ) against ωB97M-V": {"on_each_member's_sign": {"agree": 3, "disagree": 0}, "on_each_pair's_order": {"agree": 3, "disagree": 0}, "mean_difference": 0.16, "mean_absolute_difference_as_percent_of_the_mean_size": 7.3, "mean_absolute_difference_in_changes_between_members_as_percent_of_their_mean_size": 20.7}, "CCSD(T) against ωB97M-V": {"on_each_member's_sign": {"agree": 3, "disagree": 0}, "on_each_pair's_order": {"agree": 3, "disagree": 0}, "mean_difference": 0.0567, "mean_absolute_difference_as_percent_of_the_mean_size": 5.9, "mean_absolute_difference_in_changes_between_members_as_percent_of_their_mean_size": 22.0}}}, {"quantity": "the threshold at 0 K of dissociative ionisation, in eV", "methods_and_checks": ["A threshold is the least energy that an electron has to bring for the parts at rest, with no barrier or resonance calculated, and a negative one means that the step gives out energy. Single points in PySCF, in a triple-zeta basis with diffuse functions (quadruple zeta for CCSD(T)), on ωB97X-D3(BJ) structures, with a shared spin–orbit shift and, unless the value is vertical, zero-point energy. A member may never have been made. Each ion has the lowest form that any start reached. Other isomers weren't searched for, and may lie lower. The check that follows covers only the members that are marked as within it. On 16 measured thresholds of dissociative ionisation (of halomethanes, three hydrides and three carbonyls), ωB97M-V is off by a mean of 0.25 eV (2.1%), which passes the limit of 3% that was set beforehand, as do its trends."], "members": [{"member": "e⁻ + PtMe → Pt⁺ + CH3 + 2 e⁻", "ωB97M-V": 11.61, "PBE0-D3(BJ)": 11.95, "r²SCAN-D4": 12.15, "B2GP-PLYP-D3(BJ)": 11.9, "CCSD(T)": 11.83}, {"member": "e⁻ + PtMe2 → PtMe⁺ + CH3 + 2 e⁻", "note": "In ωB97M-V, PtMe⁺ is a mixture of spins (⟨S²⟩ is 0.34, against 0.00 for a pure singlet), and no energy is corrected for that. The run of PtMe⁺ with spin–orbit coupling didn't converge in its own spin, so its values lack that shift.", "ωB97M-V": 11.54, "PBE0-D3(BJ)": 11.78, "r²SCAN-D4": 11.92, "B2GP-PLYP-D3(BJ)": 11.91, "CCSD(T)": 11.88}, {"member": "e⁻ + PtMe3 → PtMe2⁺ + CH3 + 2 e⁻", "ωB97M-V": 9.6, "PBE0-D3(BJ)": 9.61, "r²SCAN-D4": 9.64, "B2GP-PLYP-D3(BJ)": 9.63, "CCSD(T)": 9.66}], "agreement": {"margin": 0.05, "all methods": {"on_each_member's_sign": {"agree": 3, "disagree": 0}, "on_each_pair's_order": {"agree": 2, "disagree": 0, "too_close_to_tell": 1}}, "PBE0-D3(BJ) against ωB97M-V": {"on_each_member's_sign": {"agree": 3, "disagree": 0}, "on_each_pair's_order": {"agree": 3, "disagree": 0}, "mean_difference": 0.197, "mean_absolute_difference_as_percent_of_the_mean_size": 1.8, "mean_absolute_difference_in_changes_between_members_as_percent_of_their_mean_size": 16.4}, "r²SCAN-D4 against ωB97M-V": {"on_each_member's_sign": {"agree": 3, "disagree": 0}, "on_each_pair's_order": {"agree": 3, "disagree": 0}, "mean_difference": 0.32, "mean_absolute_difference_as_percent_of_the_mean_size": 2.9, "mean_absolute_difference_in_changes_between_members_as_percent_of_their_mean_size": 24.9}, "B2GP-PLYP-D3(BJ) against ωB97M-V": {"on_each_member's_sign": {"agree": 3, "disagree": 0}, "on_each_pair's_order": {"agree": 2, "disagree": 0, "too_close_to_tell": 1}, "mean_difference": 0.23, "mean_absolute_difference_as_percent_of_the_mean_size": 2.1, "mean_absolute_difference_in_changes_between_members_as_percent_of_their_mean_size": 16.9}, "CCSD(T) against ωB97M-V": {"on_each_member's_sign": {"agree": 3, "disagree": 0}, "on_each_pair's_order": {"agree": 2, "disagree": 0, "too_close_to_tell": 1}, "mean_difference": 0.207, "mean_absolute_difference_as_percent_of_the_mean_size": 1.9, "mean_absolute_difference_in_changes_between_members_as_percent_of_their_mean_size": 13.9}}}, {"quantity": "the threshold at 0 K of dissociative attachment, with the electron on what remains, in eV", "methods_and_checks": ["A threshold is the least energy that an electron has to bring for the parts at rest, with no barrier or resonance calculated, and a negative one means that the step gives out energy. Single points in PySCF, in a triple-zeta basis with diffuse functions (quadruple zeta for CCSD(T)), on ωB97X-D3(BJ) structures, with a shared spin–orbit shift and, unless the value is vertical, zero-point energy. A member may never have been made. Each ion has the lowest form that any start reached. Other isomers weren't searched for, and may lie lower. Thresholds of attachment aren't checked against measurements."], "members": [{"member": "e⁻ + PtMe → Pt⁻ + CH3", "note": "ωB97M-V is 0.36 eV from CCSD(T) for this value, so the main value is unsure.", "ωB97M-V": 1.2, "PBE0-D3(BJ)": 1.07, "r²SCAN-D4": 0.89, "B2GP-PLYP-D3(BJ)": 1.01, "CCSD(T)": 0.85}, {"member": "e⁻ + PtMe2 → PtMe⁻ + CH3", "ωB97M-V": 1.32, "PBE0-D3(BJ)": 1.28, "r²SCAN-D4": 1.19, "B2GP-PLYP-D3(BJ)": 1.19, "CCSD(T)": 1.12}, {"member": "e⁻ + PtMe3 → PtMe2⁻ + CH3", "ωB97M-V": 0.35, "PBE0-D3(BJ)": 0.45, "r²SCAN-D4": 0.43, "B2GP-PLYP-D3(BJ)": 0.42, "CCSD(T)": 0.28}], "agreement": {"margin": 0.05, "all methods": {"on_each_member's_sign": {"agree": 3, "disagree": 0}, "on_each_pair's_order": {"agree": 3, "disagree": 0}}, "PBE0-D3(BJ) against ωB97M-V": {"on_each_member's_sign": {"agree": 3, "disagree": 0}, "on_each_pair's_order": {"agree": 3, "disagree": 0}, "mean_difference": -0.0233, "mean_absolute_difference_as_percent_of_the_mean_size": 9.4, "mean_absolute_difference_in_changes_between_members_as_percent_of_their_mean_size": 23.7}, "r²SCAN-D4 against ωB97M-V": {"on_each_member's_sign": {"agree": 3, "disagree": 0}, "on_each_pair's_order": {"agree": 3, "disagree": 0}, "mean_difference": -0.12, "mean_absolute_difference_as_percent_of_the_mean_size": 18.1, "mean_absolute_difference_in_changes_between_members_as_percent_of_their_mean_size": 40.2}, "B2GP-PLYP-D3(BJ) against ωB97M-V": {"on_each_member's_sign": {"agree": 3, "disagree": 0}, "on_each_pair's_order": {"agree": 3, "disagree": 0}, "mean_difference": -0.0833, "mean_absolute_difference_as_percent_of_the_mean_size": 13.6, "mean_absolute_difference_in_changes_between_members_as_percent_of_their_mean_size": 26.8}, "CCSD(T) against ωB97M-V": {"on_each_member's_sign": {"agree": 3, "disagree": 0}, "on_each_pair's_order": {"agree": 3, "disagree": 0}, "mean_difference": -0.207, "mean_absolute_difference_as_percent_of_the_mean_size": 21.6, "mean_absolute_difference_in_changes_between_members_as_percent_of_their_mean_size": 28.9}}}]}